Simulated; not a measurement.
{"formula": "SmBiW2O9", "space_group": "Pnma", "property": "relaxed structure and ground state", "method": {"name": "PBE+U (U = 6.2 eV on W)", "program": "our DFT code", "in_general": "The crystal is relaxed with density functional theory in our DFT code, a plane-wave PAW code, using PBE+U, with spin. That is PBE, a GGA functional, with Dudarev's U of 2.4 eV on V, 2.8 eV on Cr, 3.9 eV on Mn, 3.5 eV on Fe, 3.32 eV on Co, 6.2 eV on Ni, 4.38 eV on Mo and 6.2 eV on W. DFT starts from a learned potential's guess (PET-MAD or PET-OMat) where that lies near the starting structure, and from the starting structure too where the guess goes far. A few collinear magnetic orders are tried wherever a moment survives, and the relaxation keeps the starting symmetry unless such an order, or an order of the orbitals, lowers it. All this is at 0 K, for perfectly ordered crystals, without zero-point energy, spin–orbit coupling or long-range dispersion forces. Each U acts on the metal's d orbitals, made orthogonal to its neighbours' orbitals. The values are those that Wang et al. use (2021, Sci. Rep. 11, 15496), but we refitted V's, Cr's and Fe's to measured enthalpies, since theirs act on other orbitals and are too strong on these. With a U the d electrons can settle in several states. So where a magnetic ion's electrons have a choice of orbitals, or a magnet has little or no gap, our DFT code searches for the lowest state within the cell. Where its orbitals have less symmetry than the crystal, the atoms are free to follow.", "caveats": ["Sm's empty 4f level may really lie below the conduction band, and narrow the gap.", "Holding 4f in the core leaves false steps in formation energy. Beyond La's own error against measurement, our sesquioxides in plain PBE are bound too weakly by 0.5 eV for each Pr, 0.3 for Nd and 0.2 for Sm or Lu, while Gd to Tm lie within 0.1.", "The steps are smaller in halides and alloys. The energy above competing phases mostly cancels these steps. A frozen 4f shell overstates the lanthanides' contraction. In our r²SCAN tests against measured cells, insulators' volumes were typically 2% too large with Pr or Nd and 1 to 2% too small with Dy to Tm, against 0.5% too large with Y, La or Lu.", "Spin–orbit coupling, which is left out, may narrow this gap. In our tests on 266 insulators with bismuth, pooled over methods from PBE and r²SCAN to hybrids and G₀W₀, it took 0.45 eV off the gap in the median, and up to 1.7.", "The reference energies of O₂, F₂, Cl₂ and each metal with a U, and most values of U, were fitted to measured formation enthalpies, which may have included this crystal's.", "Our PAW files hold the 4f electrons of Sm in the core, as those of a trivalent ion, so its 4f moments and levels are left out unless a method treats that shell by name."]}, "notes": ["Sm is calculated as trivalent, with its 4f electrons held in the core, so their moment and levels are left out. Its PAW file is pslibrary's, regenerated by Quantum ESPRESSO 7.5's atomic code with an added f projector that was set by agreement with VASP."], "values": {"volume_Å3_per_atom": 14.6, "density_g_per_cm3": 7.62, "formation_energy_eV_per_atom": -2.461, "band_gap_eV": 3.02, "least_direct_gap_eV": 3.13, "magnetic_order_without_4f_moments": "none"}, "structure": {"cell": {"a": 33.071, "b": 5.756, "c": 3.988}, "sites": [["Sm", "4c", 0.1671, 0.25, 0.2334], ["Bi", "4c", 0.0257, 0.25, 0.7867], ["W", "4c", 0.2931, 0.25, 0.2891], ["W", "4c", 0.4207, 0.25, 0.7866], ["O", "4c", 0.2398, 0.25, 0.2271], ["O", "4c", 0.2972, 0.25, 0.7419], ["O", "4c", 0.4269, 0.25, 0.2396], ["O", "8d", 0.0294, 0.5225, 0.2353], ["O", "8d", 0.1124, 0.5054, 0.2344], ["O", "8d", 0.1798, 0.0241, 0.7304]], "relaxed_in": "PBE+U (U = 6.2 eV on W)", "starting_structure": "a measured one from the Crystallography Open Database", "before_relaxation": {"space_group": "Pnma", "cell": {"a": 32.38, "b": 5.664, "c": 3.996}, "sites": [["Sm", "4c", 0.1665, 0.25, 0.236], ["Bi", "4c", 0.0275, 0.25, 0.7956], ["W", "4c", 0.294, 0.25, 0.3001], ["W", "4c", 0.4223, 0.25, 0.7982], ["O", "4c", 0.241, 0.25, 0.225], ["O", "4c", 0.2981, 0.25, 0.74], ["O", "4c", 0.4281, 0.25, 0.238], ["O", "8d", 0.028, 0.5203, 0.2371], ["O", "8d", 0.111, 0.5039, 0.24], ["O", "8d", 0.1787, 0.024, 0.733]]}}, "measured": ["Measured at an unlisted temperature: a = 32.380 Å, b = 5.664 Å and c = 3.996 Å (Li et al., Dalton Transactions, 2011; COD 7016237). The relaxed volume is 3.6% larger. In the measured cell, the relaxed fractional coordinates put every atom within 0.07 Å of its measured place."], "notes_on_the_results": {"notes": ["Relaxed SmBiW₂O₉: space group Pnma, 52 atoms in the primitive cell, 14.60 Å³ per atom, 7.62 g/cm³", "Neighbours: Sm has 7 O (2 at 2.33, 3 at 2.41 and 2 at 2.43 Å) [2 more O at 3.11 Å]. Bi has 6 O (2 at 2.24, 2 at 2.38 and 2 at 2.70 Å). W1 has 5 O (4 at 1.78 to 1.83 and 1 at 2.19 Å) [WO₅ trigonal bipyramid]. W2 has 6 O (3 at 1.80 to 1.82 and 3 at 2.12 to 2.19 Å) [WO₆ octahedron, uneven bonds, angles 76 to 103°]. O1 and O5 have 1 W at 1.78 to 1.80 Å and 1 Sm at 2.33 to 2.41 Å. O2 and O3 have 2 W (1 at 1.81 to 1.82 and 1 at 2.19 Å) (168 to 172° apart). O4 has 1 W at 2.12 Å and 3 Bi (1 at 2.24, 1 at 2.38 and 1 at 2.70 Å). O6 has 1 W at 1.83 Å and 2 Sm at 2.41 and 2.43 Å. The shortest Bi–W distance is 3.48 Å, Sm–W 3.63 Å, Bi–Bi 3.75 Å, Sm–Sm 3.99 Å and W–W 3.99 Å.", "DFT ends in this structure both from the starting structure and from a learned potential's guess.", "Formation energy: −2.461 eV per atom, from rhombohedral Sm (space group R-3m), rhombohedral Bi (space group R-3m), W's fitted energy and O₂'s fitted energy.", "Holding 4f in the core leaves false steps in formation energy. Beyond La's own error against measurement, our sesquioxides in plain PBE are bound too weakly by 0.5 eV for each Pr, 0.3 for Nd and 0.2 for Sm or Lu, while Gd to Tm lie within 0.1. The steps are smaller in halides and alloys. The energy above competing phases mostly cancels these steps. A frozen 4f shell overstates the lanthanides' contraction. In our r²SCAN tests against measured cells, insulators' volumes were typically 2% too large with Pr or Nd and 1 to 2% too small with Dy to Tm, against 0.5% too large with Y, La or Lu. Sm's empty 4f level may really lie below the conduction band, and narrow the gap.", "Magnetism: no moments survive from a start with parallel spins. Sm's 4f moment is left out, since its 4f electrons are held in the core.", "Occupations of the d shells' natural orbitals, out of 1 for each spin, with U = 6.2 eV on W: W1, 0.39 × 2, 0.37, 0.35, 0.30 in both spins; W2, 0.40, 0.37, 0.35 × 2, 0.32 in both spins.", "Band gap (PBE+U): 3.02 eV, indirect, from a point near k = (0.08, 0.38, 0.5) to a point near k = (0.5, 0, 0.4). The least direct gap is 3.13 eV, at a point near k = (0, 0, 0.43). Spin–orbit coupling, which is left out, may narrow this gap. In our tests on 266 insulators with bismuth, pooled over methods from PBE and r²SCAN to hybrids and G₀W₀, it took 0.45 eV off the gap in the median, and up to 1.7. Here k is in the reciprocal axes of the conventional cell."]}, "run_times": {"this_calculation": ["The learned potential PET-OMat, first guess at the structure, which DFT may not use (52 atoms): 18 s on 4 vCPUs (AMD EPYC).", "Our DFT code, PBE+U single point, 3 runs (52 atoms): from 41 s (56 k-points) to 54 s (20 k-points, spin-polarised) on 16 vCPUs (AMD EPYC), summing to 2.5 min.", "Our DFT code, PBE+U relaxation, 2 runs (52 atoms): 1.9 min (18 k-points, 10 steps) and 4.4 min (20 k-points, 13 steps) on 16 vCPUs.", "Our DFT code, PBE+U single point with band energies, 3 runs (52 atoms, 56 k-points): from 43 s (bands at 17 k-points) to 79 s (bands at 25 k-points) on 16 vCPUs, summing to 3.3 min.", "Together these used 3.2 vCPU-hours."]}}